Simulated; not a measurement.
{"formula": "CaBiCrO5", "space_group": "P2_1/c", "property": "effective masses", "method": {"name": "r²SCAN+U without spin–orbit coupling or phonons, as the bare bands' conductivity masses, averaged over each edge's carriers at 300 K", "program": "The DFT code and BoltzTraP2 26.3.1"}, "notes": ["A carrier's mass is the harmonic mean over directions.", "The distance to the next band is the least at one k-point, among the states within 0.1 eV of the edge.", "A density-of-states mass is that of one band with both spins which would hold as many carriers.", "Spin–orbit coupling on its heavy atoms can change the masses markedly.", "The moments are held in their order, which a real crystal may have lost at 300 K. Another order, even of nearly the same energy, can halve or double a heavy mass.", "These masses can depend strongly on the U, and with the same U two codes differed by a quarter in one of our tests. Real carriers in such a crystal may hop as small polarons, which are left out.", "Coordinates of k are in the reciprocal axes of the conventional cell.", "The remaining notes are on the crystal's structure and ground state.", "r²SCAN+U can choose the wrong magnetic order, or give one to a crystal that really has none."], "caution": "Some of these results are doubtful; see the notes after them.", "values": {"electron_mass_mₑ": 7.3, "electron_masses_by_direction_mₑ": {"along b": 4.2, "at 2° from [101]": 9.1, "at 18° from [10−1]": 16}, "electron_density_of_states_mass_mₑ": 5.2, "effective_density_of_conduction_states_at_300_K_per_cm3": 3e+20, "conduction_bottom_at": "near k = (0.29, 0, −0.38)", "distance_to_the_next_conduction_band_of_its_spin_eV": 0.0, "distance_to_the_conduction_bottom_of_the_other_spin_eV": 0.9, "hole_mass_mₑ": 10, "hole_masses_by_direction_mₑ": {"along c": 6.5, "along b": 8.4, "normal to the bc plane": 37}, "hole_density_of_states_mass_mₑ": 5.6, "effective_density_of_valence_states_at_300_K_per_cm3": 3.4e+20, "valence_top_at": "zone-boundary point k = (0.5, 0, 0)", "distance_to_the_next_valence_band_of_its_spin_eV": 0.0, "distance_to_the_valence_top_of_the_other_spin_eV": 1.8}, "structure": {"cell": {"a": 5.691, "b": 11.777, "c": 8.041, "beta": 109.51}, "sites": [["Ca", "4e", 0.0473, 0.092, 0.1887], ["Bi", "4e", 0.4606, 0.093, 0.8289], ["Cr", "4e", 0.3286, 0.6448, 0.0226], ["O", "4e", 0.1931, 0.7254, 0.5064], ["O", "4e", 0.2547, 0.5588, 0.1722], ["O", "4e", 0.2492, 0.5757, 0.8262], ["O", "4e", 0.273, 0.0229, 0.0134], ["O", "4e", 0.3676, 0.178, 0.4074]], "relaxed_in": "r²SCAN+U (U = 1 eV on Cr)", "starting_structure": "a calculated one from the Alexandria database"}, "ground_state": {"method": "r²SCAN+U", "program": "dft", "energy_above_hull_meV_per_atom": 52, "magnetic_order": "ferromagnetic", "kind_of_order_is_decided_in_this_method": false}, "notes_on_the_results": {"notes": ["The gap of these bands, 0.54 eV, is well under HSE06's, 2.22, but HSE06 can overstate the gaps of such compounds, so either may be the nearer.", "The real crystal may be a metal, without these band edges.", "The remaining notes are on the crystal's structure and ground state.", "The magnetic order is undecided, since the lowest states are too close to rank with confidence.", "The gap depends on the order: in r²SCAN+U and on the same k-points, another state, with opposed spins and no net moment, has a gap that is 0.07 eV wider.", "The ground state's band edges weren't searched for again with spin–orbit coupling, so its gap with that may be too wide.", "In our tests on oxides of tetravalent or pentavalent Cr, so narrow a gap in r²SCAN with a U was typically a quarter of HSE06's. So it may be several times too narrow, though the only one that we could set against measurement was too wide."], "on_the_method": {"known_error": "We have no test on magnets or on bands as narrow as its electrons' and holes', whose masses depend strongly on the functional and the U, and whose real carriers often hop as small polarons."}}, "run_times": {"this_property": ["r²SCAN+U single point with band energies, 6 runs (32 atoms, 108 k-points, spin-polarised): from 46 s (bands at 1 k-point) to 4.6 min (bands at 320 k-points) on 16 vCPUs (AMD EPYC), summing to 16 min.", "BoltzTraP2, band interpolation and Boltzmann transport (32 atoms, 8 bands, 469 irreducible k-points): 5 s on 4 vCPUs (AMD EPYC).", "Together these used 4.2 vCPU-hours."]}}